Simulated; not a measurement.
{"formula": "Ag2Al2SnS6", "space_group": "C2/m", "property": "orbital make-up of the electronic states", "method": {"name": "r²SCAN, with Löwdin's projections of the states", "program": "our DFT code", "known_error": "In our tests on 61 crystals, our DFT code and VASP agreed within 0.05 eV on a centre and 1 point on a share nine times in ten, but another choice of orbitals often changes a share by 10 to 60% of itself, and typically moves a centre by 0.1 eV, or by 0.3 for an early metal's d and 0.7 for a metal's p."}, "notes": ["Our DFT code projects the states on free atoms' orbitals, made orthogonal by Löwdin's method, and our own script averages over energy, so counts and shares are approximate.", "A shell's centre is the mean energy of the middle 80% of its filled states, over all its element's atoms, and its marks are the means around their 10% and 90% points. Its count includes its share of the bonds, so a formally empty shell has one too.", "Energies are from the valence-band top, and states are counted down to −12 eV, or −17 for Al 3p, Sn 5s, Sn 5p and S 3p. A shell may have gaps between its marks, so its centre is a mean and needn't be a level. Weight in a distant band can pull a mark far out, and the centre too.", "The shares of the highest filled and the lowest empty state are means over any states that are degenerate with them. Those within 0.3 eV can differ, since a flatter band nearby can outweigh that state.", "The rest of the states lies in shells that aren't named, such as most elements' outer s, or in no orbital, as between the atoms. Most metals' empty p shells aren't projected on, so their neighbours' counts and shares take in part of that weight.", "These states are calculated without spin–orbit coupling, which would split Sn 5p.", "The remaining notes are on the crystal's structure and ground state.", "r²SCAN puts Cu's and Ag's filled d levels too high, so such a compound's gap is typically 0.6 to 1.1 eV too narrow, and can close."], "structure": {"cell": {"a": 6.224, "b": 10.714, "c": 7.359, "beta": 98.78}, "sites": [["Ag", "4g", 0, 0.1765, 0], ["Al", "4h", 0, 0.3422, 0.5], ["Sn", "2c", 0, 0, 0.5], ["S", "4i", 0.3753, 0, 0.6885], ["S", "8j", 0.1399, 0.1767, 0.3166]], "relaxed_in": "r²SCAN", "starting_structure": "a calculated one from the Alexandria database"}, "values": {"filled_shells": {"Ag 4d": {"electrons_per_atom": 9.8, "centre_eV": -2.96, "lower_mark_eV": -4.2, "upper_mark_eV": -1.8}, "Al 3p": {"electrons_per_atom": 1.7, "centre_eV": null, "lower_mark_eV": null, "upper_mark_eV": -1.6}, "Sn 5s": {"electrons_per_atom": 1.1, "centre_eV": -7.66, "lower_mark_eV": -13.7, "upper_mark_eV": -4.4}, "Sn 5p": {"electrons_per_atom": 2.0, "centre_eV": null, "lower_mark_eV": null, "upper_mark_eV": -1.7}, "S 3p": {"electrons_per_atom": 4.7, "centre_eV": -2.37, "lower_mark_eV": -5.4, "upper_mark_eV": -0.5}}, "shares_within_0.3_eV_of_the_valence_band_top_percent": {"S 3p": 85, "Ag 4d": 9, "Al 3p": 2, "Sn 5p": 1, "the rest": 4}, "shares_within_0.3_eV_of_the_conduction_band_bottom_percent": {"S 3p": 43, "Sn 5s": 33, "Al 3p": 2, "Ag 4d": 1, "Sn 5p": 1, "the rest": 21}, "shares_of_the_highest_filled_state_percent": {"S 3p": 90, "Ag 4d": 6, "Al 3p": 2, "Sn 5p": 1, "the rest": 2}, "shares_of_the_lowest_empty_state_percent": {"S 3p": 41, "Sn 5s": 25, "the rest": 33}}, "ground_state": {"method": "r²SCAN", "program": "our DFT code", "energy_above_hull_meV_per_atom": 69, "magnetic_order": "none"}, "notes_on_the_results": {"notes": ["Part of Al 3p lies far down, among the s bands, which pull its lower mark down to −13.1 eV, and can pull its centre too, which comes out at −6.66 eV, so neither is given as a value.", "Part of Sn 5p lies far down, among the s bands, which pull its lower mark down to −12.9 eV, and can pull its centre too, which comes out at −5.72 eV, so neither is given as a value."]}, "run_times": {"this_property": ["Our DFT code, r²SCAN single point with density of states (11 atoms, 100 k-points, 968-point k-mesh for the density of states): 24 s on 16 vCPUs (AMD EPYC)."]}}